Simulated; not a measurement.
{"formula": "CsSmSiS4", "space_group": "P2_12_12_1", "property": "point defect", "of": {"defect": "Al on Si's site"}, "method": {"name": "HSE06 supercell at one k-point, with the atoms held where r²SCAN+rVV10 left them after a search in PBEsol, and corrected for its size", "program": "VASP 6.6.1, with our DFT code for the band gap and the permittivities, and pydefect 0.10.1 for the correction", "known_error": "Only two deep acceptors' levels were checked, which were 0.06 and 0.13 eV deeper than measured; it binds localised holes less deeply than our study in r²SCAN, by up to 2 eV in the widest gaps."}, "notes": ["Charges from +1 to −1 were calculated, in a supercell of 112 atoms whose images lie 13.4 Å apart. There, at one mean-value k-point, away from Γ, VASP relaxed twelve defect structures with PBEsol, and then, with r²SCAN+rVV10, the best at each charge that the defect held. A relaxation stops, often at its first step in the second functional, once it is predicted to gain under 4 meV more in the first or 8 meV in the second, and that gain is counted. One that runs out of steps may have up to 50 meV left. The size correction (after Kumagai and Oba) uses a static permittivity of 6.3 to 11.0 by axis.", "This Al has no valence electron left to give once the defect's charge is −1, so at +1 the further holes are on the host's atoms. Only the nearest neighbours are listed, so longer bonds may be left out.", "The remaining notes are on the crystal's structure and ground state.", "Sm is calculated as trivalent, with its 4f electrons held in the core, so their moment and levels are left out. Its PAW file is pslibrary's, regenerated with an added f projector that was set by agreement with VASP.", "Sm's empty 4f level may really lie below the conduction band, and narrow the gap.", "The gap in r²SCAN+rVV10 is usually too narrow, unless a real 4f level lies inside it."], "caution": "Some of these results are doubtful; see the notes after them.", "values": {"host_band_gap_eV": 3.82, "stable_charges": [1, -1], "further_charges_may_be_stable": true, "transition_levels": [{"charges": "+1/-1", "above_valence_band_eV": 0.67, "below_conduction_band_eV": 3.15}]}, "structure": {"cell": {"a": 6.378, "b": 6.708, "c": 17.629}, "sites": [["Cs", "4a", -0.0032, 0.0098, 0.0325], ["Sm", "4a", 0.2069, 0.5164, 0.728], ["Si", "4a", 0.2109, 0.0182, 0.3353], ["S", "4a", 0.0517, 0.5147, 0.0933], ["S", "4a", 0.0698, 0.7489, 0.8564], ["S", "4a", 0.1061, 0.246, 0.8482], ["S", "4a", 0.1181, 0.0651, 0.221]], "relaxed_in": "r²SCAN+rVV10", "starting_structure": "a measured one from the Crystallography Open Database"}, "ground_state": {"method": "r²SCAN+rVV10", "program": "our DFT code", "energy_above_hull_meV_per_atom": 0, "magnetic_order_without_4f_moments": "none"}, "notes_on_the_results": {"notes": ["VASP then ran HSE06 on four of the defect's structures and on the perfect cell, with the atoms held. Those are the states that were stable in r²SCAN or might become so, and the hybrid hasn't tested any other charge. The valence-band top is the perfect cell's highest level, moved by r²SCAN's step from its k-point to the true top, and the gap of 3.8 eV is HSE06's by our DFT code. The 4f electrons of Sm are held in the core, so any band edge, level or trapping that they would bring is left out.", "As the Fermi level rises through the gap, the defect's charge goes from +1 to −1. (+1/−1) lies 0.67 eV above the valence-band top and 3.15 eV below the conduction-band bottom. It takes more than one electron at once, but there the charge 0 lies 0.04 eV higher, so near that a negative U isn't shown.", "Counting from the valence-band top, the study from r²SCAN+rVV10's energies, in the same gap, has (+1/0) unsettled at 0.09 eV; (0/−1) at 0.96 eV. That study's energy at a charge of 0 isn't plain r²SCAN's, whose self-interaction tends to spread a carrier. The trapped hole's energy is taken from its orbital, as calculated in the same structure without that carrier.", "At a charge of −1, it has 4 S at 2.20 to 2.25 Å, where Si had 4 S at 2.10 to 2.13 Å. At a charge of +1, it has 4 S at 2.13 to 2.27 Å, where Si had 4 S at 2.10 to 2.13 Å, and lies 0.4 Å off the site, and 2 S atoms have moved 0.7 to 1.0 Å off their sites, and two S have formed a bond of 2.16 Å.", "With self-interaction taken out, the study in r²SCAN traps a hole 0.96 eV from the valence-band top, at a charge of 0. Methods can differ by half an eV or more on such a carrier, even on one structure.", "HSE06 often makes so wide a gap too narrow, by a few tenths of an eV or, in the widest, by over 2 eV, so levels may lie further from one edge or both than is given, and one just inside the true gap may be missed."]}, "run_times": {"this_property": ["Our DFT code, r²SCAN single point, 2 runs (28 atoms): 24 s (12 k-points) and 89 s (60 k-points) on 4 vCPUs (Intel Xeon).", "Our DFT code, r²SCAN single point with band energies, 3 runs (28 atoms): from 26 s (12 k-points, bands at 13 k-points) to 70 s (36 k-points, bands at 4 k-points) on 4 vCPUs, summing to 2.3 min.", "Our DFT code, HSE06 single point with band energies (28 atoms, 8 k-points, bands at 2 k-points): 3.4 min on 32 vCPUs (Intel Xeon).", "Our DFT code, r²SCAN DFPT Γ-point phonons, permittivity and Born charges with their ground state (28 atoms, 12 k-points, 72-point k-mesh for the field's response in a reduced basis): 9.1 min on 16 vCPUs (AMD EPYC).", "pydefect, finite-size charge corrections, 21 runs: 2 to 5 s each on 4 vCPUs, summing to 54 s.", "Its runs, timed or not, include those on the perfect crystal, and the semilocal search for the defect's structures."]}}